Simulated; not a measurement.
{"film": "amorphous In–Ga–Zn oxide (In:Ga:Zn = 4:1:1)", "defect": "one Cl in place of an O", "method": "Plane-wave PAW DFT in our DFT code, at the one k-point (¼, ¼, ¼) and at the film's own fixed lattice. r²SCAN found the structures, with the middle of a smooth cutoff at 330 eV in the searches and then at 540 eV. HSE06, DD-PBE0 and HISS are single points at those structures, at 510 eV. DD-PBE0 has 1/ε∞ = 0.257 of exact exchange, by the film's calculated ε∞, and HISS is a double range-separated hybrid. An even number of electrons was relaxed without spin, and then tested for a lower magnetic state in r²SCAN, but not in the hybrids. \"HSE06, relaxed\" is no single point, but has each structure converged again in HSE06. At each charge DFT relaxed starting structures about the site. Where a first round of those gave a form of the wanted sort, with an even number of electrons, a learned potential proposed more. The lowest form of that sort was taken, which needn't be the lowest in the cell. Where hops were searched, it then settled, step by step, into any lower minimum that it reaches with its charge kept, either over less than 0.2 eV or, if that minimum is no hop away, by a way no higher than its lowest hop. The film wasn't annealed about it. At +1 it's the ion Cl⁻ at the chosen O's site, or within 2.5 Å of it. At −1, r²SCAN searched for a form that traps two further electrons on metals, of which one lies within 4.2 Å of that site or of the ion. Where there is none, or the level (+1/−1) lies over the conduction edge, it's a shallow donor as far as this search shows, and any such trap is at most metastable. Its starts had the ion at or beside its site, so that form and level are for an ion that has had no time to diffuse away. Parting into a neutral vacancy and a distant ion is often lower, and is estimated apart, where both were calculated. That adds the vacancy's formation energy to that of the added ion that is its cell's lowest in r²SCAN, with no interaction or barrier. Charge 0 wasn't searched, since all three traps of one electron that we tested gave it to the band in a larger cell. A formation energy has the Fermi level at the same method's conduction edge, counts Cl from ½Cl₂ and O from ½O₂ at rest, and has Kumagai and Oba's correction for a charge's images. A level (q/q′) is the Fermi level at which those charges' lowest forms tie. Unless they say otherwise, levels are counted from the same method's conduction edge in the perfect cell, with its atoms at rest, so a positive one is in the band. The valence edge is that cell's highest filled level, and a level under it means that the holes would rather be in the band. Two charges' forms may lie at different places, and what is calculated from both then includes the energy of that move. A site that has no such form, as one that traps nothing, has no value. Two sites that lead to one form count once. Each quantity is over the sites that have it in all the methods shown, if there are at least four, and a method that lacks over a fifth of its sites isn't shown. Any groups are by the metals about the defect's anion, or for a level or a filling about the O that was taken out.", "film's_making": "The film is modelled by 7 cubic, periodic and stoichiometric cells of 174 atoms, with no surface and no hydrogen of their own. A learned potential cooled each from a melt, at 10 K/ps from 1,900 to 700 K, at no pressure. 1 more of this film's cells was dropped for beginning to crystallise. r²SCAN relaxed the cells to zero pressure, though a cube keeps a shear stress of about 1 GPa, and aged them: it put a vacancy (neutral, and +2) or a proton at each O, or a hydride beside each metal atom, relaxed, undid that and relaxed again, and kept any form that was over 0.04 eV lower with no O–O or metal–metal bond. A wider search can still find lower ones. A sputtered or ALD film isn't made so, and its structure may differ.", "known_errors": {"levels": "At 30 sites of ten such defects in three compositions, r²SCAN's search was repeated with up to twice the starts and other random shakes. Of their 55 forms, 51 kept their energy within 0.05 eV. The other four differed by 0.3 to 0.5 eV (20 to 35% of r²SCAN's mean gap), two each way, so a search can miss a lower form. The two that fell were among the five traps beside F or Cl, so the level (+1/−1) may well be too high, there by 0.15 eV. In cells four times as large, relaxed again in r²SCAN at the lower cutoff and with no new search, 55 formation energies moved by 0.13 eV, and 39 levels by 0.12 (root mean squares; both about 9% of that gap). Those of charged added O, of two holes and of two trapped electrons moved by up to 0.5. At the same structures, 16 r²SCAN levels differed in VASP by 0.04 eV, and 47 formation energies by 0.08 (root mean squares; 3 and 6% of that gap). At 15 sites this defect's formation energy at +1 was higher there, by 0.13 eV (9%) on average, for a reason that we haven't traced. From each method's conduction edge, 27 two-electron levels of added O, and of N, F or Cl in an O's place, lay on average 0.60 eV higher in r²SCAN than in the RPA with G₀W₀'s edge, and 0.42 higher in HSE06 (20 and 14% of G₀W₀'s gap). DD-PBE0's and HISS's differed from the RPA's by 2 and 4% of it (root mean squares)."}, "lab_check": {"levels": "No energy or level of this defect in an amorphous film was compared with a measurement, so those and their trends with composition are unchecked. In crystals, the enthalpies of making ZnCl₂, GaCl₃ and InCl₃ from their metals' oxides and Cl₂, with O₂ given off, were compared with measured ones, at 298 K and with r²SCAN's harmonic modes. HSE06's were 0.06 eV off for each Cl (a root mean square; 25% of these small enthalpies), within our bar of 0.2 eV, r²SCAN's 28%, DD-PBE0's 24% and HISS's 9%. HSE06's changes between metals were off by 12% of the measured changes, within our bar of 50%. None has dispersion, which would lower these open crystals, so errors may cancel there. HSE06's gap of amorphous InGaZnO₄ is 21% under measured ones, and DD-PBE0's and HISS's are 8 to 9% over."}, "density_g/cm³": 6.37, "sites": "7 in 7 cells, each an O that was chosen at random, apart from its cell's others", "of_which_had_their_hops_searched,_and_so_could_settle_lower": 7, "mean_gap_eV": {"r²SCAN": 1.17, "HSE06": 2.21, "DD-PBE0": 2.96, "HISS": 3.11, "HSE06, relaxed": 2.28}, "sites_with_a_form_from_r²SCAN's_search,_by_charge": {"+1": 7, "−1": 3}, "sites_with_no_trap_for_further_electrons_at_the_defect_in_r²SCAN,_which_alone_searched_them": 4, "sites_with_both_even_charges,_by_the_stablest_at_the_conduction_edge": {"r²SCAN": {"+1": 3}, "HSE06": {"+1": 3}, "DD-PBE0": {"+1": 3}, "HISS": {"+1": 3}, "HSE06, relaxed": {"+1": 3}}, "the formation energy at charge +1, in eV": {"sites": 7, "mean": {"r²SCAN": 1.38, "HSE06": 1.61, "DD-PBE0": 1.93, "HISS": 1.99, "HSE06, relaxed": 1.66}, "standard_deviation": {"r²SCAN": 0.46, "HSE06": 0.47, "DD-PBE0": 0.47, "HISS": 0.56, "HSE06, relaxed": 0.46}, "least": {"r²SCAN": 0.75, "HSE06": 0.96, "DD-PBE0": 1.27, "HISS": 1.24, "HSE06, relaxed": 0.99}, "most": {"r²SCAN": 2.06, "HSE06": 2.26, "DD-PBE0": 2.58, "HISS": 2.7, "HSE06, relaxed": 2.29}, "note": "At 4 of the 7 sites r²SCAN found no trap for further electrons at the defect."}, "the energy of filling the same site's vacancy from ½Cl₂, from charge +2 to +1, with electrons at the conduction edge, in eV": {"sites": 5, "mean": {"r²SCAN": -1.18, "HSE06": -1.05, "DD-PBE0": -1.42, "HISS": -1.73, "HSE06, relaxed": -1.1}, "standard_deviation": {"r²SCAN": 0.61, "HSE06": 0.59, "DD-PBE0": 0.59, "HISS": 0.68, "HSE06, relaxed": 0.61}, "least": {"r²SCAN": -2.12, "HSE06": -1.91, "DD-PBE0": -2.28, "HISS": -2.58, "HSE06, relaxed": -2.01}, "most": {"r²SCAN": -0.47, "HSE06": -0.31, "DD-PBE0": -0.67, "HISS": -0.8, "HSE06, relaxed": -0.34}, "note": "Those that have it needn't be typical."}}